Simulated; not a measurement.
{"formula": "Zr5SnGe2", "space_group": "I4/mcm", "property": "orbital make-up of the electronic states", "method": {"name": "r²SCAN, with Löwdin's projections of the states", "program": "our DFT code", "known_error": "In our tests on 61 crystals, our DFT code and VASP agreed within 0.05 eV on a centre and 1 point on a share nine times in ten, but another choice of orbitals often changes a share by 10 to 60% of itself, and typically moves a centre by 0.1 eV, or by 0.3 for an early metal's d and 0.7 for a metal's p."}, "notes": ["Our DFT code projects the states on free atoms' orbitals, made orthogonal by Löwdin's method, and our own script averages over energy, so counts and shares are approximate.", "A shell's centre is the mean energy of the middle 80% of its filled states, over all its element's atoms, and its marks are the means around their 10% and 90% points. Its count includes its share of the bonds, so a formally empty shell has one too.", "Energies are from the Fermi level, and states are counted down to −17 eV. A shell may have gaps between its marks, so its centre is a mean and needn't be a level. Weight in a distant band can pull a mark far out, and the centre too.", "Densities of states are of both spins, and are converged to about 5%, except beside narrow peaks and in dips. Those at the Fermi level are averaged over about 0.1 eV, so beside a steep edge they take in its tail.", "The rest of the states lies in shells that aren't named, such as most elements' outer s, or in no orbital, as between the atoms. Most metals' empty p shells aren't projected on, so their neighbours' counts and shares take in part of that weight.", "These states are calculated without spin–orbit coupling, which would split Sn 5p."], "structure": {"cell": {"a": 7.217, "c": 12.753}, "sites": [["Zr", "4c", 0, 0, 0], ["Zr", "16l", 0.1594, 0.6594, 0.1464], ["Sn", "4a", 0, 0, 0.25], ["Ge", "8h", 0.3621, 0.8621, 0]], "relaxed_in": "r²SCAN", "starting_structure": "a calculated one from the Alexandria database"}, "values": {"filled_shells": {"Zr 4d": {"electrons_per_atom": 3.1, "centre_eV": -1.55, "lower_mark_eV": -5.0, "upper_mark_eV": -0.2}, "Sn 5s": {"electrons_per_atom": 1.3, "centre_eV": -7.88, "lower_mark_eV": -8.2, "upper_mark_eV": -6.2}, "Sn 5p": {"electrons_per_atom": 3.1, "centre_eV": -2.51, "lower_mark_eV": -4.2, "upper_mark_eV": -1.4}, "Ge 4s": {"electrons_per_atom": 1.3, "centre_eV": -8.88, "lower_mark_eV": -10.1, "upper_mark_eV": -6.2}, "Ge 4p": {"electrons_per_atom": 3.0, "centre_eV": -2.83, "lower_mark_eV": -4.8, "upper_mark_eV": -1.3}}, "states_at_the_fermi_level_per_eV_per_atom": 0.88, "mean_states_per_eV_per_atom_in_ranges_from_the_fermi_level": {"−1.5 to 0 eV": 0.85, "−0.3 to 0 eV": 0.92, "0 to 0.3 eV": 0.83, "0 to 1.5 eV": 0.49}, "shares_at_the_fermi_level_percent": {"Zr 4d": 86, "Ge 4p": 5, "Sn 5p": 2, "the rest": 6}, "states_at_the_fermi_level_per_eV_per_atom_of_its_element": {"Zr 4d": 1.21, "Sn 5s": 0.014, "Sn 5p": 0.12, "Ge 4s": 0.016, "Ge 4p": 0.18}}, "ground_state": {"method": "r²SCAN", "program": "our DFT code", "energy_above_hull_meV_per_atom": 27, "magnetic_order": "none"}, "notes_on_the_results": {"notes": ["Within 1.5 eV of the Fermi level the density of states, per eV and atom and averaged over about 0.1 eV, is highest (1.54) at −0.45 eV. It stays above half of that from −0.72 to +0.18 eV. Within 1.5 eV of the Fermi level it is lowest (0.18) at +0.85 eV."]}, "run_times": {"this_property": ["Our DFT code, r²SCAN single point with density of states (16 atoms, 6×6×6 k-mesh, 11×11×11 k-mesh for the density of states): 34 s on 16 vCPUs (AMD EPYC)."]}}